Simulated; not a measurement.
{"formula": "Ra2YbBiO6", "space_group": "Fm-3m", "property": "Bader charges", "method": {"name": "r²SCAN, with Bader's analysis of the density", "program": "our DFT code", "known_error": "In our tests on over 100 crystals, our DFT code's and VASP's mean charges of an element differed by 0.01 e in the median, and by about 0.3 e at most, in perchlorates, where our DFT code's match a calculation with all the electrons."}, "notes": ["A Bader charge is not an oxidation state: in a salt it's usually smaller, and in an alloy it also counts how the atoms share the space.", "Our own script averages the atoms' charges, and gives any maximum of the density on a bond between two like atoms of a non-metal or metalloid to those atoms.", "The values leave out spin–orbit coupling.", "The remaining notes are on the crystal's structure and ground state.", "Nearly all the compounds of Ra from which the hull is built are copies of like elements' compounds, so a missing competing phase is likelier than usual.", "r²SCAN binds trivalent Yb too weakly, by about 0.6 eV for each Yb atom beyond its usual error, and divalent YbCl₂ by 0.4, in our tests against measurement. It also puts Yb's filled 4f levels too high, which narrows the gap of a compound of divalent Yb or closes it.", "Beside the open 4f shell of trivalent Ce, Eu or Yb, the gap in r²SCAN usually opens at the 4f levels, and was 4 to 8 times too narrow in our tests on five oxides.", "With spin–orbit coupling a gap in r²SCAN is usually too narrow, so it needn't be nearer the real one than the gap without.", "r²SCAN can choose the wrong magnetic order, or give one to a crystal that really has none."], "caution": "The crystal's structure or ground state is in some doubt; see the notes after the results.", "values": {"mean_charges_e": {"Ra": 1.62, "Yb": 2.14, "Bi": 2.57, "O": -1.33}, "mean_basin_volumes_Å3": {"Ra": 25.9, "Yb": 11.8, "Bi": 12.2, "O": 14.2}}, "structure": {"cell": {"a": 8.632}, "sites": [["Ra", "8c", 0.25, 0.25, 0.25], ["Yb", "4a", 0, 0, 0], ["Bi", "4b", 0.5, 0.5, 0.5], ["O", "24e", 0.2554, 0, 0]], "relaxed_in": "r²SCAN", "starting_structure": "a guess, made by putting other elements into another crystal's structure, with its cell estimated from like compounds, by learned potentials and a fit to DFT's volumes"}, "ground_state": {"method": "r²SCAN", "program": "our DFT code", "energy_above_hull_meV_per_atom": 0, "magnetic_order": "antiferromagnetic", "kind_of_order_is_decided_in_this_method": false}, "notes_on_the_results": {"notes": ["The remaining notes are on the crystal's structure and ground state.", "The crystal's relaxation began in space group R-3 with 10 atoms in the primitive cell, and ended within 0.03 Å of the higher symmetry of space group Fm-3m.", "The magnetic order is undecided, since the lowest states are too close to rank with confidence.", "The gap depends on the order: in r²SCAN and on the same k-points, another state, with a net moment of 1.0 μB per formula unit, has a gap that is 0.13 eV narrower."]}, "run_times": {"this_property": ["Our DFT code, r²SCAN single point with Bader charges (20 atoms, 108 k-points, spin-polarised): 5.1 min on 16 vCPUs (Intel Xeon)."]}}